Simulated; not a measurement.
{"subject": "Segregation of S to the coincidence interface of Ru(0001) with two sheets of graphene", "series": ["Guests at the coincidence interface of Ru(0001) with two sheets of graphene, in which the guest changes", "S at the interfaces of Ru (hcp), in which the other material or the faces that meet changes"], "method": "Plane-wave PAW r²SCAN+rVV10, at a cutoff of 450 eV, with no spin–orbit coupling, zero-point energy or entropy. The periodic cell has 155 sites and one guest for every 0.82 nm² of the interface, 9.7 Å from its images. Its size is fixed, and its second interface, whose atoms are held, is 15.4 Å away across the Ru. The learned potential PET-MAD proposed forms at the interface from 68 starts. r²SCAN+rVV10 relaxed 6 of those forms, mostly the likeliest to be lowest. The perfect crystal, in a cell of 96 sites, was searched likewise. The starts had the guest both on sites and in holes, and an atom that it replaces goes to the perfect crystal. A guest beside a vacancy wasn't tried, and a large one may lie lower there. Nor was it tried on the sites of the C or inside that, where it may lie lower. Relaxations ran to 0.015 eV/Å, looser than the program's default, on 6 k-points with a Gaussian smearing of 0.25 eV. Each energy is a single point on 31 k-points, at a smearing of 0.15 eV, with a search for lower electronic states, extrapolated to no smearing. In those the program solves a few k-points and interpolates to the rest, which isn't its default, and the search's trials take a coarser mesh. The other cells' meshes are about as dense. The other methods are such single points on r²SCAN+rVV10's lowest structures, scaled to their own volume of Ru: rev-vdW-DF2 (390 eV, lengths × 1.0054) and RPBE+D4 (390 eV, lengths × 1.0022). Neighbours are an element's atoms up to 1.25 times as far as its nearest. A segregation energy is a form's energy less that of the guest's lowest form in the perfect crystal, so a negative one means that the interface binds it. Whether the guest would dissolve or precipitate isn't tested.", "known_errors": "In our tests on 6 cases at interfaces, twice the area moved the lowest segregation energy by 0.04 eV on average (8% of the mean size, and at most 0.11 eV), and the change in the work of separation by 0.07 eV on average (8% of the mean size, and at most 0.18 eV). Harder searches on other potentials found a form over 0.05 eV lower, in the bulk or at the interface, in none of 20 random cases, and on the faces in 4 of 20. None of those tests had a compound wire or SiO2. ", "lab_check": "Too few measurements could be compared to pass or fail our segregation energies at interfaces. Against the only one, a loosely measured enthalpy at Al's interface with Al₂O₃, r²SCAN bound the guest too weakly, by 57% of the measured size.", "clean_interface": {"method": "r²SCAN+rVV10", "surface_cells_of_wire_and_partner": [13, 16], "angle_between_their_shortest_lattice_vectors_deg": 13.9, "wire_strain_percent": 0, "partner_principal_strains_percent": [-1.0, -1.0], "wire_thickness_A": 15.4, "partner_thickness_A": 6.3, "wire_atoms_in_a_full_layer": 13, "wire_atoms_added_at_the_interface": 0, "wires_outer_layers": [{"atoms": 13, "spacing_from_the_partners_first_layer_A": 2.46}], "pairs_across_the_interface": {"Ru-C": {"shortest_A": 2.22, "within_2.66_A": {"pairs_per_nm2": 19.5, "mean_A": 2.38}}}, "work_of_separation_J_m2": 0.72, "work_of_parting_one_layer_within_the_wire_J_m2": 6.76, "found_by": "learned potentials' searches over translations and the number of the wire's atoms, with the lowest forms relaxed in r²SCAN+rVV10. The orientation and termination were chosen, and the interface was kept sharp."}, "doubts": ["Some of these results are doubtful; see the notes after them."], "in_the_perfect_crystal": [{"form": "in place of Ru", "r²SCAN+rVV10": {"site_without_the_guest": {"neighbours": "12 Ru at a mean 2.66 Å", "Voronoi_volume_A3": 13.4}, "guest_off_that_site_A": 0.44, "guest_to_neighbours_A": {"Ru": [2.38, 2.38, 2.53, 2.53, 2.54, 2.54, 2.79, 2.79, 2.93, 2.94]}, "guest_Voronoi_volume_A3": 13.5, "largest_move_of_the_host_A": 0.06, "guest_Bader_charge_e": -0.56}}], "at_the_interface": [{"form": "in place of Ru, 1.3 Å from the plane (the roomiest site)", "such_places_per_nm2": 3.66, "r²SCAN+rVV10": {"site_without_the_guest": {"neighbours": "9 Ru at a mean 2.64 Å and 8 C at a mean 3.23 Å", "Voronoi_volume_A3": 14.4}, "guest_off_that_site_A": 0.32, "guest_to_neighbours_A": {"Ru": [2.37, 2.4, 2.47, 2.5, 2.64, 2.74, 2.82], "C": [3.21, 3.25, 3.26, 3.3, 3.35, 3.36, 3.77, 3.8, 3.87, 3.95, 3.97]}, "guest_Voronoi_volume_A3": 14.8, "largest_move_of_the_host_A": 0.13, "guest_Bader_charge_e": -0.59, "segregation_energy_eV": -2.63}}, {"form": "in place of Ru, 1.2 Å from the plane", "such_places_per_nm2": 3.66, "r²SCAN+rVV10": {"site_without_the_guest": {"neighbours": "3 C at a mean 2.65 Å and 9 Ru at a mean 2.66 Å", "Voronoi_volume_A3": 13.5}, "guest_off_that_site_A": 0.31, "guest_to_neighbours_A": {"Ru": [2.34, 2.48, 2.49, 2.56, 2.56, 2.75, 2.77], "C": [3.16, 3.21, 3.26, 3.32, 3.42, 3.42, 3.67, 3.81, 3.81]}, "guest_Voronoi_volume_A3": 14.6, "largest_move_of_the_host_A": 0.56, "guest_Bader_charge_e": -0.59, "segregation_energy_eV": -2.5}}, {"form": "in place of Ru, 1.3 Å from the plane (the tightest site)", "such_places_per_nm2": 1.22, "r²SCAN+rVV10": {"site_without_the_guest": {"neighbours": "4 C at a mean 2.60 Å and 9 Ru at a mean 2.65 Å", "Voronoi_volume_A3": 12.8}, "guest_to_neighbours_A": {"Ru": [2.36, 2.37, 2.37, 2.69, 2.7, 2.71, 2.8, 2.8, 2.81], "C": [2.86, 3.16, 3.17, 3.17]}, "guest_Voronoi_volume_A3": 13.9, "largest_move_of_the_host_A": 0.37, "guest_Bader_charge_e": -0.59, "segregation_energy_eV": -2.14}}, {"form": "near a site of Ru, whose atom it has pushed into a hole, 1.6 Å from the plane", "such_places_per_nm2": 3.66, "r²SCAN+rVV10": {"site_without_the_guest": {"neighbours": "9 Ru at a mean 2.64 Å and 8 C at a mean 3.23 Å", "Voronoi_volume_A3": 14.4}, "guest_off_that_site_A": 0.77, "guest_to_neighbours_A": {"Ru": [2.12, 2.22, 2.22, 2.3, 2.3]}, "guest_Voronoi_volume_A3": 11.8, "largest_move_of_the_host_but_for_the_pushed_atom_A": 0.36, "guest_Bader_charge_e": -0.53, "segregation_energy_eV": -0.7}}], "lowest_form": {"segregation_energy_eV": {"r²SCAN+rVV10": -2.63, "rev-vdW-DF2": -2.45, "RPBE+D4": -2.35}, "agreement": "The methods agree on the sign. In r²SCAN+rVV10, rev-vdW-DF2 and RPBE+D4 the interface binds the guest. They span 0.28 eV, or 11% of the largest."}, "cohesion": {"method": "The cell is parted between its two materials by 13 Å of vacuum, with a dipole correction, and relaxed. The change in the work of separation is the guest's energy on the faces less that in its lowest form at the interface (Rice and Wang's measure), so a positive one strengthens it and a negative one embrittles it. This is ideal brittle parting, with no plasticity, and it matters only as far as the guest gathers there. r²SCAN+rVV10 relaxed 6 of the potential's forms on the faces. The two materials stay joined at the cell's second interface.", "lab_check": "This sort missed its lab check, of the sign of a guest's effect on adhesion. With the guest in the lowest form that counted on either face, r²SCAN (in some cases r²SCAN+rVV10) had the right sign in 12 of 13 cases where it lowers a measured adhesion, and in 6 of 11 where it raises one (3 of 11 before we found values on oxides' faces unsound, and stopped counting them). With the guest kept on the wire's face those were 9 of 13 and 9 of 11. Most of the measurements are loose, and a bare face can be far more reactive than a real one.", "with_the_guest_on_the_face_of_the_wire": {"form": "added, 1.7 Å beyond the outermost plane of the face of Ru", "r²SCAN+rVV10": {"guest_to_neighbours_A": {"Ru": [2.3, 2.3, 2.3]}, "largest_move_of_the_host_A": 0.11, "guest_Bader_charge_e": -0.5, "change_in_work_function_eV": 0.04, "segregation_energy_eV": -4.8}, "change_in_work_of_separation_eV_per_guest": {"r²SCAN+rVV10": -2.17, "rev-vdW-DF2": -2.03, "RPBE+D4": -1.85}, "at_this_coverage": {"r²SCAN+rVV10": {"J_m2": -0.42, "percent_of_the_clean_work": -59.0}}, "agreement": "The methods agree on the sign. In r²SCAN+rVV10, rev-vdW-DF2 and RPBE+D4 it lowers the work of separation of the interface. They span 0.32 eV, or 15% of the largest."}, "with_the_guest_on_the_face_of_the_other_material": {"form": "added, 2.2 Å beyond the outermost plane of the face of C", "r²SCAN+rVV10": {"guest_to_neighbours_A": {"C": [1.91, 1.92]}, "largest_move_of_the_host_A": 0.43, "guest_Bader_charge_e": -0.11, "change_in_work_function_eV": 0.57, "segregation_energy_eV": 0.67}, "change_in_work_of_separation_eV_per_guest": {"r²SCAN+rVV10": 3.3, "rev-vdW-DF2": 3.09, "RPBE+D4": 3.4}, "at_this_coverage": {"r²SCAN+rVV10": {"J_m2": 0.65, "percent_of_the_clean_work": 89.7}}, "agreement": "The methods agree on the sign. In r²SCAN+rVV10, rev-vdW-DF2 and RPBE+D4 it raises the work of this parting, which isn't the easiest. They span 0.31 eV, or 9% of the largest."}}, "structure": {"about": "The lowest form at the interface, relaxed in r²SCAN+rVV10, in Å, from the guest outwards. The interface is normal to z.", "cell": [[9.439, 2.335, 0.0], [-6.742, 7.006, 0.0], [-5.394, 1.557, 21.679]], "atoms": "S 0.00 0.00 0.00; Ru 1.34 0.49 -1.90; Ru -1.40 0.48 -1.89; Ru 1.34 2.07 0.16; Ru -1.40 2.07 0.16; Ru -0.04 -1.85 -1.88; Ru 2.71 -0.32 0.21; Ru -2.80 -0.30 0.20; Ru 1.30 -2.66 0.20; Ru -1.40 -2.67 0.21; C -0.78 -1.11 2.91; C 0.56 -1.49 2.83; C -1.13 0.24 3.05; C 1.56 -0.52 2.86; C -0.12 1.22 3.12; C 1.23 0.84 3.01; Ru -0.03 2.82 -1.87; Ru 2.65 -1.85 -1.86; C -1.78 -2.07 2.60; Ru -2.71 -1.85 -1.87; C -2.46 0.63 2.82; C 0.90 -2.83 2.48; C 2.89 -0.90 2.53; C -0.46 2.58 2.99; C 2.23 1.81 2.80; Ru -0.03 -0.30 -4.00; C -3.46 -0.33 2.53; Ru 2.67 2.82 -1.90; C -3.13 -1.68 2.49; Ru -2.72 2.83 -1.89; C -2.80 1.99 2.71; C -1.80 2.95 2.76; C -1.46 -3.43 2.44; Ru 4.00 0.49 -1.89; Ru -4.08 0.49 -1.89; C -0.12 -3.83 2.41; C 0.55 3.55 2.79; Ru -4.07 2.09 0.14; C 1.89 3.17 2.72; C 3.57 1.43 2.55; C 2.24 -3.25 2.40; C 3.91 0.06 2.47; C 3.26 -2.28 2.42; Ru 1.31 2.05 -4.03; Ru -1.38 2.05 -4.02; Ru 1.31 -4.19 -1.91; Ru -1.38 -4.19 -1.89; Ru 4.04 -2.65 0.20; Ru 2.67 -0.30 -4.02; Ru -2.74 -0.30 -4.02; Ru 1.32 -2.62 -4.01; Ru -1.38 -2.62 -4.01; C -4.14 2.37 2.38; Ru 5.34 -0.29 0.13; Ru -5.40 -0.30 0.18; C -4.84 0.05 2.42; C 5.28 -0.33 2.34; C -5.18 1.41 2.37; C 4.60 -2.69 2.47; Ru 5.35 -1.86 -1.89; Ru 4.01 2.04 -4.02; Ru -4.07 2.04 -4.02; C 0.30 -0.11 6.11; C -0.71 -1.08 6.04; Ru 4.00 -2.63 -4.01; C 1.65 -0.50 6.04; C -0.03 1.26 6.18; Ru 1.32 0.48 -6.15; Ru -1.38 0.48 -6.15; C 5.62 -1.71 2.40; C -2.06 -0.69 6.03; Ru -0.03 -1.85 -6.15; C -0.37 -2.44 5.93; C -1.39 1.65 6.11; C 1.98 -1.85 5.93; C -2.40 0.68 6.04; C 0.98 2.23 6.11; C 0.98 -2.83 5.87; C 2.66 0.48 6.03; Ru 5.37 -0.29 -4.01; C 2.33 1.84 6.04; Ru -0.03 2.82 -6.14; C -3.07 -1.66 5.95; Ru 2.66 -1.85 -6.14; C -1.38 -3.41 5.91; C -1.72 3.01 6.04; Ru -2.73 -1.85 -6.14; C 0.64 3.60 6.04; Ru -6.78 2.01 0.14; C -3.74 1.07 5.93; C 3.33 -2.24 5.91; C 4.01 0.09 5.95; C -6.55 1.80 2.39; C -2.73 -3.02 5.94; Ru 6.74 -2.60 0.17; C -0.71 3.98 6.03; Ru 2.66 2.82 -6.15; Ru -2.73 2.82 -6.15; Ru 4.02 0.48 -6.15; Ru -4.08 0.48 -6.15; C 4.35 -1.27 5.94; C -3.07 3.40 5.93; C -4.42 -1.27 5.94; Ru 1.32 -4.19 -6.15; C -4.08 2.43 5.87; C -4.75 0.09 5.91; C 6.96 -2.11 2.46; Ru -6.78 2.04 -4.02; Ru 6.71 -2.63 -4.01; Ru -0.03 -0.29 -8.27; Ru 5.36 -1.85 -6.14; C 5.70 -1.66 5.95; C -5.43 2.82 5.83; C -6.10 0.48 5.93; Ru 1.31 2.04 -8.28; Ru -1.38 2.04 -8.28; Ru 2.66 -0.30 -8.28; Ru -2.73 -0.30 -8.28; Ru 1.31 -2.63 -8.28; Ru -1.38 -2.63 -8.28; C -6.44 1.84 5.87; Ru -0.03 1.26 9.21; Ru 1.32 -1.08 9.22; Ru -1.39 -1.08 9.22; Ru 4.01 2.04 -8.28; Ru -4.08 2.04 -8.28; Ru 4.01 -2.63 -8.28; Ru 2.67 1.26 9.22; Ru -2.74 1.25 9.22; Ru 5.36 -0.29 -8.29; Ru -1.38 3.60 9.22; C -7.79 2.23 5.93; Ru 4.02 -1.08 9.22; Ru -4.09 -1.08 9.22; Ru -2.73 -3.40 9.22; Ru 8.05 -1.85 -6.15; Ru 1.31 0.48 -10.42; Ru -1.38 0.48 -10.42; Ru -0.04 -1.85 -10.41; Ru -4.08 3.59 9.23; Ru -5.43 1.26 9.23; Ru -0.03 2.82 -10.41; Ru 2.66 -1.85 -10.41; Ru 6.71 -2.63 -8.28; Ru 2.67 2.82 -10.41; Ru 4.01 0.48 -10.42; Ru -4.08 0.48 -10.41; Ru 1.31 -4.19 -10.41; Ru 5.36 -1.85 -10.42; Ru 4.01 -4.19 -10.41; Ru -6.77 3.60 9.23; Ru -8.13 1.27 9.22; Ru 6.71 0.48 -10.42; Ru 9.40 -2.63 -8.28; Ru 8.06 -1.85 -10.41"}, "notes_on_the_results": {"doubts": ["In RPBE+D4, at the interface, the program questioned a state or an energy (dispersion_reference_change)."]}, "run_times": ["r²SCAN+rVV10 stresses of the perfect crystal, for its lattice, in the DFT code (2 atoms): 25 s on 16 vCPUs (AMD EPYC).", "relaxations with the learned potential PET-MAD, which propose the guest's sites, 3 runs (96 to 155 atoms): 88 to 401 s each on 16 vCPUs (AMD EPYC, Intel Xeon).", "r²SCAN+rVV10 relaxation, 23 runs (96 to 156 atoms): 111 to 4,514 s each on 8 vCPUs (AMD EPYC, AMD EPYC 9755, Intel Xeon, Intel Xeon 6975P-C).", "r²SCAN+rVV10 single point, with a search for lower electronic states, in the DFT code, 2 runs (96 atoms): 638 to 807 s each on 8 vCPUs (AMD EPYC).", "rev-vdW-DF2 stresses of the perfect crystal, for its lattice, in the DFT code (2 atoms): 16 s on 16 vCPUs (AMD EPYC).", "rev-vdW-DF2 single point, with a search for lower electronic states, in the DFT code, 2 runs (96 atoms): 318 to 487 s each on 8 vCPUs (AMD EPYC).", "RPBE+D4 stresses of the perfect crystal, for its lattice, in the DFT code (2 atoms): 14 s on 16 vCPUs (AMD EPYC).", "RPBE+D4 single point, with a search for lower electronic states, in the DFT code, 2 runs (96 atoms): 309 to 320 s each on 8 vCPUs (AMD EPYC).", "r²SCAN+rVV10 single point, with a search for lower electronic states, in the DFT code (155 atoms): 1,586 s on 16 vCPUs (Intel Xeon).", "r²SCAN+rVV10 single point, with a search for lower electronic states, in the DFT code, 8 runs (155 to 156 atoms): 54 to 86 s each on one H100.", "rev-vdW-DF2 single point, with a search for lower electronic states, in the DFT code, 5 runs (155 to 156 atoms): 26 to 62 s each on one H100.", "rev-vdW-DF2 single point, with a search for lower electronic states, in the DFT code (155 atoms): 34 s on one H200.", "RPBE+D4 single point, with a search for lower electronic states, in the DFT code, 5 runs (155 to 156 atoms): 27 to 37 s each on one H100.", "RPBE+D4 single point, with a search for lower electronic states, in the DFT code (155 atoms): 34 s on one H200.", "r²SCAN+rVV10 single point, with a search for lower electronic states, in the DFT code (155 atoms): 67 s on one H200."]}